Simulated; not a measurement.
{"formula": "ScTa2S6", "space_group": "C2/m", "property": "plasma frequency and Fermi velocity", "method": {"name": "r²SCAN+rVV10", "program": "The DFT code and BoltzTraP2 26.3.1", "known_error": "In our tests on 28 metals, its plasma frequencies missed the measured ones by 13% in the median and were mostly too high, most of all in the magnets Fe and FeSn, at 1.7 and 2.6 times the measured."}, "notes": ["BoltzTraP2 interpolated the bands from 845 irreducible k-points. The sums over the Fermi surface are at 300 K, without spin–orbit coupling. The plasma frequency is Drude's, unscreened. All electrons are taken to have one mean free path λ, which isn't calculated. Correlations that make electrons heavier are left out."], "values": {"plasma_frequency_eV": 2.7, "rms_fermi_velocity_1e5_m_per_s": 3.99, "resistivity_times_mean_free_path_1e-16_ohm_m2": 29.2, "lowest_plasma_frequency_eV": 0.89, "highest_plasma_frequency_eV": 4.13, "resistivity_times_mean_free_path_along_best_axis_1e-16_ohm_m2": 13.4, "resistivity_times_mean_free_path_along_worst_axis_1e-16_ohm_m2": 213}, "structure": {"cell": {"a": 13.3, "b": 3.458, "c": 8.423, "beta": 106.17}, "sites": [["Sc", "2a", 0, 0, 0], ["Ta", "4i", 0.3325, 0, 0.6742], ["S", "4i", 0.0346, 0, 0.3152], ["S", "4i", 0.3059, 0, 0.3642], ["S", "4i", 0.3552, 0, 0.9635]], "relaxed_in": "r²SCAN+rVV10", "starting_structure": "a calculated one from the Alexandria database"}, "ground_state": {"method": "r²SCAN+rVV10", "program": "dft", "energy_above_hull_meV_per_atom": 23, "magnetic_order": "none"}, "notes_on_the_results": {"notes": ["The plasma frequency is 4.13 eV along b, 2.01 at 25° from [101] and 0.89 along [10−1], with a root mean square of 2.70. On their own k-mesh, these sums have 0.36 states per eV and atom at the Fermi level.", "The resistivity times λ is 13.4 × 10⁻¹⁶ Ω m² along b, 42.1 at 26° from the normal to the ab plane and 213 along [10−1], with a harmonic mean of 29.2."]}, "run_times": {"this_property": ["r²SCAN+rVV10 single point with band energies, 5 runs (9 atoms, 288 k-points): from 11 s (bands at 320 k-points) to 17 s (bands at 314 k-points) on 16 vCPUs (AMD EPYC), summing to 71 s.", "BoltzTraP2, band interpolation and Boltzmann transport, 3 runs (9 atoms, 2 bands): from 2 s (314 irreducible k-points) to 5 s (845 irreducible k-points) on 4 vCPUs (AMD EPYC), summing to 10 s.", "Together these used 20 vCPU-minutes."]}}